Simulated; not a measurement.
{"formula": "Mg5NiPd2In2", "space_group": "P4/mbm", "property": "plasma frequency and Fermi velocity", "method": {"name": "r²SCAN", "program": "The DFT code and BoltzTraP2 26.3.1", "known_error": "In our tests on 28 metals, its plasma frequencies missed the measured ones by 13% in the median and were mostly too high, most of all in the magnets Fe and FeSn, at 1.7 and 2.6 times the measured."}, "notes": ["BoltzTraP2 interpolated the bands from 416 irreducible k-points. The sums over the Fermi surface are at 300 K, without spin–orbit coupling. The plasma frequency is Drude's, unscreened. All electrons are taken to have one mean free path λ, which isn't calculated. Correlations that make electrons heavier are left out."], "structure": {"cell": {"a": 10.97, "c": 3.11}, "sites": [["Mg", "2c", 0, 0.5, 0.5], ["Mg", "8j", 0.0486, 0.1888, 0.5], ["Ni", "2a", 0, 0, 0], ["Pd", "4g", 0.3616, 0.8616, 0], ["In", "4g", 0.1783, 0.6783, 0]], "relaxed_in": "r²SCAN", "starting_structure": "a calculated one from the Alexandria database"}, "values": {"plasma_frequency_eV": 5.35, "rms_fermi_velocity_1e5_m_per_s": 8.19, "resistivity_times_mean_free_path_1e-16_ohm_m2": 15.0, "lowest_plasma_frequency_eV": 5.31, "highest_plasma_frequency_eV": 5.37, "resistivity_times_mean_free_path_along_best_axis_1e-16_ohm_m2": 14.1, "resistivity_times_mean_free_path_along_worst_axis_1e-16_ohm_m2": 15.6}, "ground_state": {"method": "r²SCAN", "program": "dft", "energy_above_hull_meV_per_atom": 105, "magnetic_order": "none"}, "notes_on_the_results": {"notes": ["The plasma frequency is 5.37 eV in the ab plane and 5.31 along c, with a root mean square of 5.35. On their own k-mesh, these sums have 0.31 states per eV and atom at the Fermi level.", "The resistivity times λ is 15.6 × 10⁻¹⁶ Ω m² in the ab plane and 14.1 along c, with a harmonic mean of 15.0."]}, "run_times": {"this_property": ["r²SCAN single point with band energies, 7 runs (20 atoms, 126 k-points): from 17 s (bands at 33 k-points) to 80 s (bands at 320 k-points) on 16 vCPUs, summing to 4.8 min.", "BoltzTraP2, band interpolation and Boltzmann transport, 4 runs (20 atoms, 10 bands): from 7 s (33 irreducible k-points) to 10 s (416 irreducible k-points) on 4 vCPUs (AMD EPYC), summing to 36 s.", "Together these used 80 vCPU-minutes."]}}